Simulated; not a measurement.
{"formula": "Tl2Mn2AsS6", "space_group": "C2/m", "property": "band gap", "method": {"name": "HSE06, without phonons or spin–orbit coupling", "program": "dft", "known_error": "In our tests HSE06 and r²SCAN disagreed on which magnets are half-metals, as on Co₂MnSi and Co₂FeSi, and we have no test of one spin's gap against measurement."}, "notes": ["HSE06 exaggerates a metal's splitting of the spins, and can make a half-metal of one that really has no such gap, or no moments.", "The calculation keeps the crystal's symmetry, so it could miss a gap that needs orbitals or charges to order, or atoms to pair.", "The remaining notes are on the crystal's structure and ground state.", "Without a U, r²SCAN can turn an insulating sulfide or selenide with moments into a metal, as r²SCAN did GaV₄S₈ in our tests, though most such metals had no gap in HSE06 either.", "r²SCAN can give a metal moments that are too large, or that the real one lacks, and can choose the wrong order."], "structure": {"cell": {"a": 6.167, "b": 10.681, "c": 7.708, "beta": 104.77}, "sites": [["Tl", "4g", 0, 0.1637, 0], ["Mn", "4h", 0, 0.3323, 0.5], ["As", "2c", 0, 0, 0.5], ["S", "4i", 0.289, 0, 0.3197], ["S", "8j", 0.2308, 0.1711, 0.6802]], "relaxed_in": "r²SCAN", "starting_structure": "a calculated one from the Alexandria database"}, "values": {"band_gap_eV": 0.0, "gap_of_one_spin_eV": 1.88}, "ground_state": {"method": "r²SCAN", "program": "dft", "energy_above_hull_meV_per_atom": 66, "band_gap_eV": 0.0, "band_gap_with_spin_orbit_eV": 0.0, "magnetic_order": "ferromagnetic"}, "notes_on_the_results": {"notes": ["It is a half-metal in HSE06: the minority spin has a gap of 1.88 eV, with the Fermi level about 0.5 eV above the gap's lower edge.", "In r²SCAN it is a half-metal too."]}, "run_times": {"this_property": ["HSE06 single point with band energies, 2 runs (11 atoms, 63 k-points, bands at 18 k-points, spin-polarised): 91 to 94 s each on 16 vCPUs (Intel Xeon).", "PBEsol+U single point, 2 runs (11 atoms, 12 k-points, spin-polarised): 10 to 11 s each on 4 vCPUs (Intel Xeon).", "PBEsol+U search for the lowest filling of the orbitals (11 atoms, 12 k-points, spin-polarised, light settings): 9 s on 4 vCPUs (Intel Xeon).", "Together these used 51 vCPU-minutes."]}}